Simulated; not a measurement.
{"formula": "Ba2LaMoO6", "space_group": "C2/m", "property": "Bader charges", "method": {"name": "r²SCAN+U (U = 2.7 eV on Mo), with Bader's analysis of the density", "program": "our DFT code", "known_error": "In our tests on over 100 crystals, our DFT code's and VASP's mean charges of an element differed by 0.01 e in the median, and by about 0.3 e at most, in perchlorates, where our DFT code's match a calculation with all the electrons."}, "notes": ["Sites are numbered by element in the order of the structure's list, and are given only where an element's atoms differ by 0.05 e or more.", "A Bader charge is not an oxidation state: in a salt it's usually smaller, and in an alloy it also counts how the atoms share the space.", "Our own script averages the atoms' charges, and gives any maximum of the density on a bond between two like atoms of a non-metal or metalloid to those atoms.", "The remaining notes are on the crystal's structure and ground state.", "The gap in r²SCAN+U may be too narrow, but a U on Mo or W can also open a gap in a crystal that is really a metal.", "r²SCAN+U can choose the wrong magnetic order, or give one to a crystal that really has none.", "A U can give moments to a compound with one d electron that really has none, as it does the metal SrVO₃, and VO₂, whose ions really pair.", "With a U, an order of the d orbitals can distort a crystal far more than it really does."], "structure": {"cell": {"a": 10.435, "b": 6.107, "c": 6.168, "beta": 125.54}, "sites": [["Ba", "4i", 0.2471, 0, 0.7376], ["La", "2a", 0, 0, 0], ["Mo", "2d", 0, 0.5, 0.5], ["O", "4i", 0.2807, 0, 0.2126], ["O", "8j", 0.0385, 0.2666, 0.3105]], "relaxed_in": "r²SCAN+U (U = 2.7 eV on Mo)", "starting_structure": "a guess, made by putting other elements into another crystal's structure, and relaxing or resizing it with learned potentials"}, "values": {"mean_charges_e": {"Ba": 1.58, "La": 2.08, "Mo": 2.66, "O": -1.32}, "charges_of_unlike_sites_e": {"O1": -1.28, "O2": -1.33}, "mean_basin_volumes_Å3": {"Ba": 23.6, "La": 17.7, "Mo": 9.3, "O": 14.3}}, "ground_state": {"method": "r²SCAN+U", "program": "our DFT code", "energy_above_hull_meV_per_atom": 16, "magnetic_order": "antiferromagnetic"}, "notes_on_the_results": {"notes": ["The remaining notes are on the crystal's structure and ground state.", "The crystal's relaxation began in space group Fm-3m with 10 atoms in the primitive cell, and didn't keep that symmetry."]}, "run_times": {"this_property": ["Our DFT code, r²SCAN+U single point with Bader charges (20 atoms, 108 k-points, spin-polarised): 76 s on 16 vCPUs (Intel Xeon)."]}}